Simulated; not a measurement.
{"formula": "Sc2Au2Zn15", "space_group": "R-3m", "property": "relaxed structure and formation energy", "method": {"name": "r²SCAN", "program": "dft", "known_error": "On alloys and other crystals with few anions or none in our tests, it missed measured formation enthalpies by 0.05 eV per atom and volumes by 1.5% on average. Its competing phases and elements may have used any of our builds. Put on one zero, their energies agreed within 0.13 meV per atom in nine of ten, but about one magnetic run in fifty ended in another state."}, "notes": ["A learned potential took the relaxation's first steps, and DFT finished it. No distortion of lower symmetry was looked for, except any that an order of spins or orbitals brings, so the crystal may be unstable against one.", "The values with spin–orbit coupling rest on a further run, with no atom moved. All the others leave it out.", "The hull is built from a list of measured and predicted phases of these elements, in the same method. Most of those were relaxed by a learned potential and then loosely by DFT, which in a few left the potential's cell as it was.", "In our tests the cohesive energies of 22 transition metals missed by 0.4 eV per atom on average, and a compound carries its elements' errors in proportion.", "The states at the Fermi level are averaged over about 0.1 eV.", "A label such as Zn1 counts that element's sites, in the structure's order.", "The formation energy is relative to hcp Sc (ferromagnetic in r²SCAN, unlike the real metal; the moments lower that metal by about 40 meV per Sc atom), fcc Au and hcp Zn.", "Our list of phases has no other structure of this formula, so none was compared."], "values": {"formation_energy_eV_per_atom": -0.253, "energy_above_hull_meV_per_atom": 11, "cohesive_energy_eV_per_atom": 2.2, "band_gap_eV": 0.0, "states_at_fermi_level_per_eV_per_atom": 0.34, "unenhanced_sommerfeld_coefficient_mJ_per_K2_per_mol_of_atoms": 0.8, "density_g_per_cm3": 8.38, "volume_Å3_per_atom": 15.27, "magnetic_order": "none", "formation_energy_with_spin_orbit_eV_per_atom": -0.257, "band_gap_with_spin_orbit_eV": 0.0, "states_at_fermi_level_with_spin_orbit_per_eV_per_atom": 0.34, "dimensions_of_bonding": 3, "is_polar": false, "nearest_neighbours_Å": {"Zn–Zn": 2.47, "Au–Zn": 2.64, "Sc–Au": 2.94}, "neighbours": {"Sc": "1 Au at 2.94 Å and 18 Zn at 3.08 to 3.39 Å", "Au": "12 Zn (3 at 2.64, 3 at 2.79 and 6 at 3.03 Å), 1 Au at 2.91 Å and 1 Sc at 2.94 Å", "Zn1": "8 Zn (4 at 2.54 and 4 at 2.61 Å), 2 Au at 2.64 Å and 2 Sc at 3.39 Å [icosahedron]", "Zn2": "8 Zn at 2.54 to 2.71 Å, 2 Au at 3.03 Å and 2 Sc at 3.09 Å", "Zn3": "8 Zn at 2.47 to 2.71 Å, 1 Au at 2.79 Å and 3 Sc (1 at 3.08, 1 at 3.32 and 1 at 3.36 Å) [distorted icosahedron]"}, "lowest_mixture_of_other_formulas": [{"formula": "Sc2Zn17", "space_group": "R-3m", "share_of_atoms": 0.724, "formation_energy_eV_per_atom": -0.212, "structure_is_by_analogy": true}, {"formula": "AuZn3", "space_group": "Pm-3n", "share_of_atoms": 0.189, "formation_energy_eV_per_atom": -0.18, "structure_is_from": "the Materials Project"}, {"formula": "ScAu2", "space_group": "I4/mmm", "share_of_atoms": 0.087, "formation_energy_eV_per_atom": -0.874, "structure_is_from": "the Materials Project"}], "energy_above_that_mixture_meV_per_atom": 11}, "structure": {"cell": {"a": 8.827, "c": 12.904}, "sites": [["Sc", "6c", 0, 0, 0.3404], ["Au", "6c", 0, 0, 0.1126], ["Zn", "9d", 0.5, 0, 0.5], ["Zn", "18f", 0.3018, 0, 0], ["Zn", "18h", 0.1599, 0.8401, 0.486]], "relaxed_in": "r²SCAN", "before_relaxation": {"source": "a calculated one from the Alexandria database", "space_group": "R-3m", "cell": {"a": 8.946, "c": 13.079}, "sites": [["Sc", "6c", 0, 0, 0.3395], ["Au", "6c", 0, 0, 0.1126], ["Zn", "9d", 0.5, 0, 0.5], ["Zn", "18f", 0.3026, 0, 0], ["Zn", "18h", 0.1594, 0.8406, 0.4848]]}}, "notes_on_the_results": {"notes": ["No lower state came from starting with parallel or opposed spins."]}, "run_times": {"relaxation_and_ground_state": ["The learned potential PET-MAD, first guess at the structure, which DFT may not use (19 atoms): 13 s on 4 vCPUs (Intel Xeon).", "r²SCAN single point, 3 runs (19 atoms): from 21 s (112 k-points, light settings) to 23 s (32 k-points, spin-polarised) on 4 vCPUs (Intel Xeon), summing to 66 s.", "r²SCAN single point, 9 runs: from 6 s (19 atoms, 112 k-points, spin-polarised, light settings) to 46 s (38 atoms, 64 k-points, spin-polarised, light settings) on 16 vCPUs, summing to 2.6 min.", "r²SCAN relaxation (19 atoms, 175 k-points, 5 steps): 12 s on 16 vCPUs (AMD EPYC).", "r²SCAN single point with band energies (19 atoms, 175 k-points, bands at 98 k-points): 10 s on 16 vCPUs (AMD EPYC).", "r²SCAN single point with density of states (19 atoms, 80 k-points, 640-point k-mesh for the density of states): 18 s on 16 vCPUs (Intel Xeon).", "r²SCAN+SOC single point with density of states (19 atoms, 80 k-points, 640-point k-mesh for the density of states): 33 s on 16 vCPUs (AMD EPYC).", "Together these used 67 vCPU-minutes."]}}